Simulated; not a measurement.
{"material": "amorphous Ge₈In₅Se₈₇", "nominal_atomic_percent": {"Ge": 8.0, "In": 5.0, "Se": 87.0}, "how_its_cells_were_made": "A learned potential (a NEP) cooled 6 melts of about 100 atoms (starting temperature 1200 K) at 0.7 K/ps, under 0.3 GPa, and another, PET-MAD, annealed them. VASP, in r²SCAN+rVV10 without spin, then relaxed each glass's atoms and volume at 0 K. The melts were cooled under a load, which was chosen to bring six trial glasses near their measured densities. So fast a quench leaves more disorder than a real glass has, and the composition may really crystallise or unmix.", "cell": "Number 2 of 6. One cell's values scatter about the glass's.", "atoms_in_the_cell": {"Ge": 8, "In": 6, "Se": 88}, "structure": {"method": "A learned potential's quench, last relaxed in r²SCAN+rVV10 by our DFT code.", "cubic_cell_side_angstrom": 14.705, "positions_angstrom": {"Ge": [[11.43, 0.74, 2.62], [8.14, 5.76, 1.33], [5.95, 0.55, 4.23], [3.96, 4.61, 8.35], [12.79, 1.65, 11.07], [4.84, 2.66, 6.13], [9.1, 13.54, 9.84], [2.69, 10.89, 7.14]], "In": [[1.27, 3.16, 13.68], [2.49, 7.95, 9.34], [4.54, 3.91, 12.09], [11.79, 2.32, 14.05], [8.5, 2.9, 2.82], [1.64, 6.28, 5.82]], "Se": [[10.04, 8.16, 13.1], [10.26, 0.63, 0.6], [5.46, 11.35, 0.8], [6.76, 6.97, 14.49], [11.23, 11.65, 14.58], [11.31, 13.23, 3.6], [1.73, 4.29, 4.2], [0.26, 1.97, 7.99], [6.93, 1.86, 10.37], [3.48, 8.18, 0.96], [13.93, 10.68, 5.36], [13.19, 1.35, 6.47], [3.72, 7.92, 5.44], [0.26, 9.45, 11.85], [11.47, 7.31, 0.25], [10.7, 2.39, 4.12], [2.85, 10.04, 4.93], [12.87, 10.44, 11.5], [9.71, 11.67, 11.19], [9.97, 7.22, 2.04], [10.73, 2.56, 11.71], [8.96, 3.81, 0.39], [7.18, 9.15, 4.74], [8.46, 8.86, 6.72], [13.3, 6.02, 3.7], [4.94, 9.63, 2.22], [11.96, 9.15, 9.76], [8.64, 10.14, 3.17], [3.25, 14.48, 12.68], [5.03, 10.63, 7.76], [7.05, 1.84, 5.94], [9.86, 12.96, 13.25], [3.75, 11.68, 10.5], [1.51, 7.84, 2.12], [14.51, 7.48, 13.12], [6.93, 2.93, 12.47], [8.16, 8.87, 14.21], [0.13, 9.65, 1.24], [5.1, 14.32, 14.16], [11.6, 4.73, 7.23], [12.73, 9.15, 1.91], [12.65, 14.18, 10.12], [2.34, 2.83, 11.33], [7.82, 12.26, 2.78], [11.71, 9.97, 6.02], [13.76, 0.97, 2.07], [2.59, 12.26, 12.44], [4.94, 5.04, 6.22], [4.77, 13.68, 7.11], [14.21, 12.54, 6.72], [13.43, 12.52, 14.42], [14.03, 1.26, 13.08], [4.93, 8.33, 8.18], [4.16, 13.34, 1.34], [5.71, 13.0, 5.04], [7.23, 14.34, 11.1], [12.43, 4.35, 0.84], [12.72, 6.56, 8.23], [14.04, 13.32, 1.84], [3.27, 5.42, 13.9], [14.11, 3.95, 4.4], [14.22, 5.76, 11.49], [13.64, 3.2, 9.43], [7.83, 12.78, 7.96], [12.11, 6.06, 10.55], [1.04, 9.82, 8.41], [4.5, 4.84, 1.13], [1.74, 5.59, 8.44], [9.13, 13.64, 4.46], [10.85, 0.04, 8.77], [11.47, 10.89, 8.14], [3.76, 2.25, 8.2], [7.27, 5.14, 3.43], [5.84, 10.9, 11.18], [3.84, 1.64, 4.27], [5.43, 5.35, 9.96], [2.46, 13.24, 6.87], [14.01, 7.4, 5.49], [10.13, 5.72, 5.71], [4.53, 2.51, 0.68], [8.35, 6.56, 7.03], [14.64, 4.98, 0.36], [7.22, 0.67, 2.27], [14.33, 14.48, 5.29], [2.3, 1.88, 1.03], [9.42, 12.12, 6.37], [3.39, 8.17, 11.76], [5.55, 8.52, 10.96]]}}, "density": {"method": "The volume that VASP's r²SCAN+rVV10 gave after the learned potential's quench.", "known_error": "It was about 4% under the measured density in 32 chalcogenide glasses and films.", "g_per_cm3": 4.29}, "thermal_conductivity": {"method": "Calculated by the harmonic theory of Allen and Feldman, in r²SCAN+rVV10 without spin, by our plane-wave PAW DFT code. That relaxed the cell's atoms again at its volume, to 0.003 eV/Å, and found its force constants by perturbation theory, at 300 eV and Γ. They were interpolated to 4×4×4 wavevectors. The long-ranged forces of the Born charges are left out in this cell, where the filled and empty levels at that k-point, which may be a defect's, lie within 0.5 eV, and the levels there are smeared by 0.05 eV. A mode's diffusivity sums its couplings to the others by the heat flux, and we gave that sum's delta function a Gaussian's standard deviation of 0.35 meV, which is four spacings of the lower half of the modes. The modes have Bose–Einstein statistics, and the structure is frozen at every temperature. Anharmonicity, the long free paths of sound waves, any electrons' heat and a film's interfaces are left out.", "known_error": "It usually reads low, and it failed its check on changes. For about 35 chalcogenide glasses and films at room temperature, it gave a median of about 0.75 of the measured value, and 0.6 to 1.15 for eight in ten. Most bulk selenides read about 0.7, as did Ge₂Sb₂Te₅, the best-measured film, while one laboratory's films and two Te-rich glasses mostly read high. It followed the changes among bulk Ge–Ga–Se glasses, but among like tellurides it did worse than assuming none. Other temperatures are unchecked, and many such glasses soften or crystallise below 600 K.", "at_300_k_w_per_m_k": 0.126, "along_x_y_and_z_at_300_k_w_per_m_k": [0.112, 0.147, 0.12], "by_temperature_w_per_m_k": {"100 K": 0.118, "150 K": 0.123, "200 K": 0.125, "250 K": 0.126, "300 K": 0.126, "400 K": 0.127, "500 K": 0.127, "600 K": 0.127}}, "run_times": ["r²SCAN+rVV10 relaxation, perturbation theory and Allen–Feldman sums in our DFT code (102 atoms): 2,723 s on 16 vCPUs (AMD EPYC)."]}